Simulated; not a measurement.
{"formula": "Cu2SiS3", "space_group": "Cmc2_1", "property": "Seebeck coefficient against doping and temperature", "of": {"carriers": "holes"}, "method": {"name": "Boltzmann equation at a constant relaxation time, on HSE06's bands with spin–orbit coupling, as our own script fitted them to its levels and r²SCAN's", "program": "The DFT code and BoltzTraP2 26.3.1", "known_error": "In our only tests with gaps over 1 eV in r²SCAN, on three oxides and TiCoSb, whose gaps reach 2.2 eV, it fell short of all 14 measured coefficients, typically by a third."}, "notes": ["BoltzTraP2 interpolated the bands from 234 k-points that symmetry leaves distinct, and misses further points near the edges by about 1 meV.", "Each mass is that of one parabolic band with as many holes and the same conductivity or Seebeck coefficient.", "The values without an axis are for grains of all orientations side by side.", "While one sign of carrier conducts, the coefficient depends on how the relaxation time changes with energy, and not on its length. The second set of values has scattering in proportion to the density of states, which in doped crystals missed measurements by more, nearly always falling short, and sometimes had the wrong sign.", "Doping only moves the Fermi level in the static crystal's bands, which is crude at 10²¹ per cm³. Phonon drag and polarons are left out, and whether the crystal can be so doped or so heated isn't calculated.", "The remaining notes are on the crystal's structure and ground state.", "r²SCAN puts Cu's and Ag's filled d levels too high, so such a compound's gap is typically 0.6 to 1.1 eV too narrow, and can close."], "structure": {"cell": {"a": 10.91, "b": 6.352, "c": 6.043}, "sites": [["Cu", "8b", 0.1614, 0.1637, 0], ["Si", "4a", 0, 0.3309, 0.4711], ["S", "4a", 0, 0.3449, 0.8428], ["S", "8b", 0.1616, 0.1771, 0.3749]], "relaxed_in": "r²SCAN", "starting_structure": "a calculated one from the Materials Project"}, "values": {"net_doping_per_cm3": [1e+18, 1e+19, 1e+20, 1e+21], "seebeck_coefficient_microvolt_per_K": {"300 K": [513, 318, 144, 57], "600 K": [626, 428, 241, 110], "900 K": [704, 506, 313, 154]}, "seebeck_coefficient_with_scattering_by_density_of_states_microvolt_per_K": {"300 K": [436, 246, 89, -13], "600 K": [541, 344, 157, 16], "900 K": [605, 408, 214, 53]}, "seebeck_coefficient_by_axis_microvolt_per_K": {"a": {"300 K": [512, 316, 142, 35], "600 K": [612, 414, 224, 76], "900 K": [676, 478, 284, 119]}, "b": {"300 K": [508, 312, 137, 62], "600 K": [618, 421, 234, 116], "900 K": [701, 503, 311, 157]}, "c": {"300 K": [522, 327, 156, 77], "600 K": [654, 457, 271, 137], "900 K": [739, 541, 348, 181]}}, "conductivity_over_relaxation_time_1e18_per_ohm_m_s": {"300 K": [0.036, 0.36, 3.4, 23], "600 K": [0.03, 0.3, 2.9, 21], "900 K": [0.024, 0.24, 2.3, 19]}, "conductivity_over_relaxation_time_by_axis_1e18_per_ohm_m_s": {"a": {"300 K": [0.048, 0.48, 4.5, 26], "600 K": [0.038, 0.38, 3.6, 22], "900 K": [0.028, 0.28, 2.6, 18]}, "b": {"300 K": [0.034, 0.34, 3.1, 18], "600 K": [0.027, 0.26, 2.5, 18], "900 K": [0.021, 0.21, 2.0, 16]}, "c": {"300 K": [0.026, 0.26, 2.6, 25], "600 K": [0.025, 0.25, 2.5, 24], "900 K": [0.024, 0.24, 2.4, 22]}}, "fermi_level_below_the_valence_band_top_eV": {"300 K": [-0.08, -0.02, 0.06, 0.23], "600 K": [-0.24, -0.12, 0.01, 0.2], "900 K": [-0.43, -0.25, -0.06, 0.16]}, "conductivity_mass_in_electron_masses": {"300 K": [0.78, 0.79, 0.83, 1.2], "600 K": [0.94, 0.94, 0.98, 1.3], "900 K": [1.2, 1.2, 1.2, 1.5]}, "seebeck_mass_in_electron_masses": {"300 K": [1.2, 1.2, 1.2, 1.9], "600 K": [1.4, 1.4, 1.5, 2.0], "900 K": [1.7, 1.7, 1.8, 2.1]}, "highest_power_factor_over_relaxation_time_1e10_W_per_m_K2_s": {"300 K": 7.5, "600 K": 26, "900 K": 45}, "doping_at_that_power_factor_per_cm3": {"300 K": 1e+21, "600 K": 1e+21, "900 K": 1e+21}, "seebeck_coefficient_at_that_power_factor_microvolt_per_K": {"300 K": 57, "600 K": 110, "900 K": 154}, "with_a_coefficient_of_at_least_100_microvolt_per_K": {"highest_power_factor_over_relaxation_time_1e10_W_per_m_K2_s": {"300 K": 7.1}, "doping_at_that_power_factor_per_cm3": {"300 K": 1e+20}, "seebeck_coefficient_at_that_power_factor_microvolt_per_K": {"300 K": 125}}, "gap_of_these_bands_eV": 2.37}, "ground_state": {"method": "r²SCAN", "program": "dft", "energy_above_hull_meV_per_atom": 8, "magnetic_order": "none"}, "notes_on_the_results": {"notes": ["The bands are r²SCAN's, corrected by a fit to HSE06's own levels at 38 k-points. Near the edges the fit misses a point that is left out of it by about 6 meV, on average.", "The bands have a gap of 2.37 eV, against a gap of 1.52 eV in r²SCAN with spin–orbit coupling.", "Within 0.3 eV of their top, the valence bands have maxima at a point near k = (1, 0.28, 0) (2 valleys, with one spin), at a point near k = (0.99, 0.29, 0) (2 valleys, with one spin, 0.01 eV lower), at Γ (one valley, 0.18 eV lower), at Γ (one valley, 0.22 eV lower) and further off at other points. Here k is in the reciprocal axes of the conventional cell. Valleys with a barrier of under 15 meV between them count as one. Where the coupling parts the spins, a valley that is named for a point may lie beside it.", "The highest power factor is sought among the dopings of 10¹⁷ to 10²¹ per cm³ that give the coefficient the carriers' own sign, and leave the Fermi level within 0.5 eV of the gap. At 300, 600 and 900 K it is still rising at one of those limits. At 300 K its coefficient is under 100 μV/K in size, so the carriers' own conduction of heat would leave a poor thermoelectric."]}, "run_times": {"this_property": ["r²SCAN+SOC single point with band energies, 6 runs (12 atoms, 48 k-points): from 20 s (bands at 8 k-points) to 70 s (bands at 69 k-points) on 16 vCPUs, summing to 4.6 min.", "Gaussian-process model of a hybrid's correction to the bands, 3 runs: 2 s each on 4 vCPUs (AMD EPYC), summing to 6 s.", "HSE06+SOC single point with band energies, 2 runs (12 atoms, 3×3×3 k-mesh, light settings): 14 min (bands at 18 k-points) and 15 min (bands at 12 k-points) on 16 vCPUs.", "BoltzTraP2, band interpolation and Boltzmann transport (12 atoms, 16 bands, 234 irreducible k-points): 6 s on 4 vCPUs (AMD EPYC).", "BoltzTraP2, band interpolation and search for valleys (12 atoms, 16 bands, 234 irreducible k-points): 3 s on 4 vCPUs (AMD EPYC).", "Together these used 8.9 vCPU-hours."]}}